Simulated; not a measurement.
{"reaction": "Si2H6 → SiH2 + SiH4", "what": "Reductive elimination of H–SiH3 from disilane, in the gas", "ligands": {"SiH3": "silyl"}, "about": "Each species is calculated as one uncharged molecule in vacuum, in its lowest form found, whatever its form in a real solid, liquid or vapour. Molecules are chosen to fill series, and some have never been made.", "series": ["Reductive elimination of H–SiH3 from MH3(SiH3), in the gas", "Reductive elimination of H–X from SiH3X, in the gas"], "method": {"program": "The DFT code, in Gaussian basis sets, with all electrons and scalar relativity (X2C).", "structures": "Shapes, conformers and spins were searched with the learned potential OrbMol-v2. The lowest few of each spin were then relaxed in PBE0-D3(BJ), which also gave the harmonic vibrations. That used x2c-TZVPPall on C and H, and the energies' basis on other atoms.", "energies": "Single points on those structures, each with a search for lower electronic states, in x2c-TZVPPall (quadruple zeta from K on) with added diffuse functions, and with no counterpoise correction. Open shells are unrestricted, and so is a singlet where that lowers it. Each species has the spin that is lowest in ωB97M-V, which is the main method. ωB97M(2) is a double hybrid.", "CCSD(T)": "On restricted Hartree–Fock orbitals, in x2c-TZVPPall, plus MP2's change on going to x2c-QZVPPall with added diffuse functions. Hf to Hg instead have cc-pwCVTZ-PP and cc-pwCVQZ-PP, with core potentials. The valence is correlated, with any shells just under it, and the rest is frozen. It isn't extrapolated to a complete basis.", "thermal_terms": "An ideal gas at 1 bar, of rigid rotors with PBE0-D3(BJ)'s unscaled harmonic vibrations. The entropy of modes under about 100 cm⁻¹ is damped by Grimme's formula. Only one conformer counts, so entropies and free energies of floppy molecules are rough. All the methods share these terms, and the spin–orbit shift.", "charges_and_bond_orders": "Intrinsic charges and spin populations come from the DFT code's own form of intrinsic atomic orbitals, and bond orders are Wiberg–Mayer indices in similar orbitals.", "spin_orbit_coupling": "Only degenerate radicals' first-order lowering is counted, from their PBE0 orbitals, or for a free atom from the DFT code's built-in PBE atom."}, "check_against_measurements": "On 16 measured enthalpies of reductive elimination (of H2, CH4, SiH4 or a halogen, mostly from groups 13 and 14), ωB97M-V is off by a mean of 11 kJ/mol (3.7%), and passes the marks that were set beforehand. Its changes between like molecules are 14% off, and 16 of the 16 clear ones have the right sign. The other methods' mean errors are PBE0-D3(BJ) 2.6% on 17, r²SCAN-D4 5.1% on 17, ωB97M(2) 2.3%, CCSD(T) 2.1% on 17. Cases that the two ωB97M functionals were probably fitted to don't count for those.", "check_of_the_search": "Of 139 random reactions that were searched again, with 2.5 times the effort and other random starts, 0 of 263 species and 2 of 32 saddles came out over 4 kJ/mol lower. The largest fall in a barrier was 41 kJ/mol (13%). The reaction enthalpies moved by a mean of 0.1 kJ/mol (0.04%). That leaves out 1 whose repeat hadn't ended.", "products_less_reactants": {"enthalpy_at_298_K_kJ_per_mol": {"ωB97M-V": 217.2, "PBE0-D3(BJ)": 246.4, "r²SCAN-D4": 248.5, "ωB97M(2)": 221.3, "CCSD(T)": 221.7}, "agreement": "The 5 values agree on its sign. They span 31 kJ/mol, or 14% of ωB97M-V's.", "its_parts_kJ_per_mol": {"ωB97M-V electronic energy": 228.3, "spin–orbit shift": 0.0, "PBE0-D3(BJ) zero-point energy": -15.8, "heating to 298 K": 4.8}, "PBE0-D3(BJ)_entropy_at_298_K_J_per_mol_K": 138, "ωB97M-V_Gibbs_energy_at_1_bar_kJ_per_mol": {"298 K": 176, "500 K": 148, "700 K": 121}, "D3(BJ)_dispersion's_part_of_PBE0's_value_kJ_per_mol": 5.9}, "barrier": {"path": "One step, in the reactant's spin, in which a hydrogen moves from the centre to the ligand, which leaves. No other mechanism was searched, and one may be faster.", "search": "It's the lowest found in 16 tries with the learned potential OrbMol-v2, refined in ωB97M-V. It was followed downhill to both sides in ωB97M-V too.", "check_against_measurements": "A check on 9 measured activation energies (of β-hydride elimination from alkyls of B, Al and Ga, and of the decay of SiH4, Si2H6 and GeH4) missed its marks, as only 5 gave a saddle in PBE0. With ωB97M-V added for such saddles, 9 of the same cases give one, and ωB97M-V is off by a mean of 10 kJ/mol (6.3%), and most on Si2H6, whose saddle lies under its products. Its changes between like molecules are 83% off, and too few are clear for a verdict.", "notes": ["PBE0-D3(BJ) gave no saddle here that could be followed down to both sides, so for this barrier the structures and vibrations of the saddle and the reactants are ωB97M-V's.", "In enthalpy the saddle lies below the separate products, so parting those takes more than this barrier."], "from_the_separate_reactants_to_the_saddle_without_tunnelling": {"enthalpy_at_298_K_kJ_per_mol": {"ωB97M-V": 174.4, "PBE0-D3(BJ)": 172.1, "r²SCAN-D4": 170.3, "ωB97M(2)": 181.2, "CCSD(T)": 181.6}, "agreement": "The 5 values agree on its sign. They span 11 kJ/mol, or 6% of ωB97M-V's.", "its_parts_kJ_per_mol": {"ωB97M-V electronic energy": 180.7, "spin–orbit shift": 0.0, "ωB97M-V zero-point energy": -5.7, "heating to 298 K": -0.6}, "ωB97M-V_entropy_at_298_K_J_per_mol_K": 12, "ωB97M-V_Gibbs_energy_at_1_bar_kJ_per_mol": {"298 K": 171, "500 K": 169, "700 K": 168}, "D3(BJ)_dispersion's_part_of_PBE0's_value_kJ_per_mol": -0.4}, "saddle_in_ωB97M-V_with_PBE0's_charges_and_orders": {"imaginary_wavenumber_cm⁻¹": 322, "breaking": [{"bond": "Si–H", "length_Å": 1.654, "order": 0.61}, {"bond": "Si–Si", "length_Å": 2.414, "order": 0.66}], "forming": [{"bond": "Si–H", "length_Å": 1.709, "order": 0.38}], "moving_hydrogen's_intrinsic_charge_e": -0.02, "centre's_intrinsic_charge_e": 0.03, "atoms_Å": "Si 0.000 0.000 0.000; H 0.106 -1.266 -0.779; H 0.762 0.642 -1.320; H -1.194 0.677 -0.581; Si 1.978 1.342 -0.345; H 2.519 1.879 -1.614; H 2.991 0.431 0.210; H 1.662 2.498 0.509"}}, "rates": {"method": "Transition-state theory for this one path, with no tunnelling or recrossing. It's capped where the step or its reverse would outrun the collisions of hard spheres 5 Å across. It's the forward rate alone, in the high-pressure limit, so a small molecule at a reactor's pressure can be far slower, and a surface far faster. The rates aren't checked against measurements, and an error of 10 kJ/mol changes one 8-fold at 300 °C. The methods share their entropies, whose error can be tenfold too, and isn't in the spread.", "200 °C": {"log10_of_the_rate_per_s": {"ωB97M-V": -6.8, "PBE0-D3(BJ)": -10.0, "r²SCAN-D4": -10.2, "ωB97M(2)": -7.2, "CCSD(T)": -7.3}, "spread_across_methods_in_powers_of_ten": 3.5, "in_ωB97M-V": {"set_by": "the products' parting", "ΔH_kJ_per_mol": 216, "log10_of_the_prefactor_of_exp(−ΔH/RT)_per_s": 17.1}}, "300 °C": {"log10_of_the_rate_per_s": {"ωB97M-V": -2.6, "PBE0-D3(BJ)": -5.3, "r²SCAN-D4": -5.5, "ωB97M(2)": -3.0, "CCSD(T)": -3.1}, "spread_across_methods_in_powers_of_ten": 2.9, "in_ωB97M-V": {"set_by": "the products' parting", "ΔH_kJ_per_mol": 215, "log10_of_the_prefactor_of_exp(−ΔH/RT)_per_s": 16.9}}, "400 °C": {"log10_of_the_rate_per_s": {"ωB97M-V": 0.1, "PBE0-D3(BJ)": -2.0, "r²SCAN-D4": -2.2, "ωB97M(2)": -0.4, "CCSD(T)": -0.5}, "spread_across_methods_in_powers_of_ten": 2.3, "in_ωB97M-V": {"set_by": "the saddle", "ΔH_kJ_per_mol": 172, "log10_of_the_prefactor_of_exp(−ΔH/RT)_per_s": 13.4}}}, "species": [{"species": "Si2H6", "name": "disilane", "formula": "H6Si2", "spin": "singlet", "starts_relaxed": {"by the learned potential": 16, "by DFT, until clearly higher": 4}, "in_PBE0-D3(BJ)": {"bonds_to_the_centre": [{"ligand": "H", "count": 3, "distances_Å": {"Si–H": 1.487}, "bond_order": 0.97, "relaxed_force_constant_N_per_m": 280, "ligand's_intrinsic_charge_e": -0.1}, {"ligand": "SiH3", "count": 1, "distances_Å": {"Si–Si": 2.338}, "bond_order": 1.01, "relaxed_force_constant_N_per_m": 170, "ligand's_intrinsic_charge_e": 0.0}], "angles_degrees": {"H–Si–H": [109], "H–Si–Si": [110]}, "centre's_charge_e": {"intrinsic": 0.3}, "dipole_moment_D": 0.0, "highest_filled_level_eV": -8.38, "orbital_gap_eV": 8.18, "zero_point_energy_kJ_per_mol": 127.6, "entropy_at_298_K_J_per_mol_K": 274, "strongest_harmonic_infrared_bands_[cm⁻¹,km/mol]": [[362, 36], [834, 469], [945, 149], [2204, 104], [2224, 351]], "atoms_Å": "Si 0.000 0.000 0.000; H 0.661 -0.787 -1.074; H -1.338 0.432 -0.483; H -0.184 -0.876 1.187; Si 1.300 1.860 0.560; H 1.485 2.737 -0.627; H 2.638 1.428 1.043; H 0.639 2.648 1.634"}}, {"species": "SiH2", "name": "silylene", "formula": "H2Si", "spin": "singlet", "spins_tried": ["singlet", "triplet"], "starts_relaxed": {"by the learned potential": 14, "by DFT, until clearly higher": 6}, "in_PBE0-D3(BJ)": {"bonds_to_the_centre": [{"ligand": "H", "count": 2, "distances_Å": {"Si–H": 1.525}, "bond_order": 0.98, "relaxed_force_constant_N_per_m": 239, "ligand's_intrinsic_charge_e": -0.12}], "angles_degrees": {"H–Si–H": [91]}, "centre's_charge_e": {"intrinsic": 0.23, "Bader": 1.36}, "dipole_moment_D": 0.16, "highest_filled_level_eV": -6.89, "orbital_gap_eV": 3.77, "zero_point_energy_kJ_per_mol": 30.5, "entropy_at_298_K_J_per_mol_K": 208, "strongest_harmonic_infrared_bands_[cm⁻¹,km/mol]": [[1009, 74], [2042, 479]], "atoms_Å": "Si 0.000 0.000 0.000; H -1.239 -0.856 0.246; H 0.580 -1.053 -0.939"}}, {"species": "SiH4", "name": "silane", "formula": "H4Si", "smiles": "[SiH4]", "spin": "singlet"}], "run_times": ["search over shapes, conformers and spins, with the learned potential OrbMol-v2, 3 runs (3 to 8 atoms): 10 to 17 s each on 4 vCPUs (AMD EPYC).", "PBE0-D3(BJ) relaxations and vibrations, in the DFT code, 3 runs (3 to 8 atoms): 10 to 24 s each on 4 vCPUs (AMD EPYC, Intel Xeon).", "single points in four functionals, with PBE0's charges and bond orders, in the DFT code, 5 runs (3 to 8 atoms): 11 to 19 s each on 4 vCPUs (AMD EPYC).", "CCSD(T) in a triple-zeta basis, and MP2 in a quadruple-zeta one, in the DFT code, 3 runs (8 atoms): 6 to 8 s each on 8 vCPUs (AMD EPYC).", "CCSD(T) in a triple-zeta basis, and MP2 in a quadruple-zeta one, in the DFT code, 2 runs (3 to 5 atoms): 5 s each on 4 vCPUs (AMD EPYC).", "search for the saddle point, with the learned potential OrbMol-v2 (8 atoms): 63 s on 4 vCPUs (AMD EPYC).", "PBE0-D3(BJ) saddle search and vibrations, in the DFT code (8 atoms): 25 s on 4 vCPUs (AMD EPYC).", "ωB97M-V saddle search, relaxations and vibrations, in the DFT code (8 atoms): 133 s on 4 vCPUs (AMD EPYC)."]}